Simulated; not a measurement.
{"formula": "Cs2CoSiO4", "space_group": "Cmc2_1", "property": "dielectric response", "method": {"name": "r²SCAN+U (U = 2.3 eV on Co) finite displacements for the vibrations and the Born charges, by forces and Berry phases, and HSE06 perturbation theory for the electronic permittivity, at 0 K, in its magnetic order and averaged over that order's domains", "program": "dft", "known_error": "In our tests of this method on magnetic insulators in which HSE06 gave a value, most of them with a U, the electronic permittivity was typically 5% from the measured one (12 crystals, whose mean errors reached 10%), and the static one typically 7% (15, many measured at room temperature, whose mean errors reached 21%)."}, "notes": ["Perturbation theory here doesn't take r²SCAN with spin, so the electronic permittivity is HSE06's, on the same structure.", "The indices and the reflectance, at normal incidence, hold well below the gap and above the vibrations, and the polarisability is by Clausius and Mossotti's relation. A single permittivity is a mean over directions, and the single index and the reflectance follow from the mean electronic permittivity. The principal indices are listed lowest first, and the birefringence is their spread.", "Tensors have x along a and y in the plane of a and b, and a Born tensor is that of the atom at its site's listed position, with a row for each direction of the field. An element's sites are numbered in the structure's order.", "The listed frequencies are harmonic, at Γ and transverse, with each degenerate set given once. Stability away from Γ wasn't calculated.", "The static permittivity is for a cell that keeps its shape, so it leaves out any part from a piezoelectric strain.", "The remaining notes are on the crystal's structure and ground state.", "In our tests on oxides, the gap in r²SCAN with a U missed measured ones by 0.5 eV on average, and was about as often too wide as too narrow.", "r²SCAN+U can choose the wrong magnetic order, or give one to a crystal that really has none."], "structure": {"cell": {"a": 5.84, "b": 12.488, "c": 8.148}, "sites": [["Cs", "4a", 0, 0.0742, 0], ["Cs", "4a", 0, 0.4068, 0.8536], ["Co", "4a", 0, 0.2069, 0.5788], ["Si", "4a", 0, 0.3025, 0.2929], ["O", "4a", 0, 0.1731, 0.3347], ["O", "4a", 0, 0.3554, 0.479], ["O", "8b", 0.2277, 0.3408, 0.1925]], "relaxed_in": "r²SCAN+U (U = 2.3 eV on Co)", "starting_structure": "a measured one from the Crystallography Open Database"}, "values": {"static_permittivity": 7.9, "electronic_permittivity": 2.88, "ionic_permittivity": 5.02, "refractive_index": 1.7, "principal_refractive_indices": [1.673, 1.707, 1.714], "birefringence": 0.041, "reflectance_below_the_gap": 0.067, "electronic_polarisability_Å3_per_formula_unit": 13.7, "static_permittivity_tensor": [[7.59, 0, 0], [0, 7.86, 0], [0, 0, 8.25]], "electronic_permittivity_tensor": [[2.94, 0, 0], [0, 2.8, 0], [0, 0, 2.91]], "born_charges_e": [{"site": "Cs1", "mean": 1.37, "tensor": [[1.46, 0, 0], [0, 1.24, 0], [0, 0, 1.4]]}, {"site": "Cs2", "mean": 1.36, "tensor": [[1.38, 0, 0], [0, 1.3, 0.01], [0, 0, 1.41]]}, {"site": "Co", "mean": 1.92, "tensor": [[2.13, 0, 0], [0, 1.5, -0.26], [0, -0.42, 2.13]]}, {"site": "Si", "mean": 2.94, "tensor": [[3.31, 0, 0], [0, 2.31, -0.21], [0, -0.56, 3.18]]}, {"site": "O1", "mean": -1.84, "tensor": [[-1.5, 0, 0], [0, -1.93, -0.07], [0, 0.15, -2.08]]}, {"site": "O2", "mean": -1.88, "tensor": [[-1.55, 0, 0], [0, -1.9, -0.01], [0, 0.04, -2.19]]}, {"site": "O3", "mean": -1.94, "tensor": [[-2.62, -0.06, 0.71], [-0.02, -1.26, 0.01], [0.7, 0.07, -1.93]]}], "infrared_active_frequencies_cm-1": [52, 58, 62, 74, 76, 80, 86, 90, 91, 92, 122, 128, 144, 152, 163, 220, 266, 269, 277, 303, 313, 351, 441, 445, 484, 495, 505, 554, 556, 824, 824, 830, 838, 893, 912, 967], "permittivity_that_each_adds": [0.02, 0.0, 0.03, 0.39, 0.01, 0.0, 0.03, 0.95, 1.04, 0.71, 0.0, 0.0, 0.2, 0.05, 0.03, 0.02, 0.3, 0.09, 0.24, 0.06, 0.0, 0.18, 0.0, 0.02, 0.1, 0.05, 0.01, 0.05, 0.03, 0.02, 0.02, 0.01, 0.05, 0.17, 0.09, 0.01], "other_optical_frequencies_cm-1": [49, 68, 90, 130, 169, 266, 355, 508, 895], "highest_polar_longitudinal_frequency_cm-1": 973}, "ground_state": {"method": "r²SCAN+U", "program": "dft", "energy_above_hull_meV_per_atom": 0, "magnetic_order": "antiferromagnetic"}, "notes_on_the_results": {"notes": ["Of the 5.02 that the ions add to the mean permittivity, 1.04 comes from the vibration at 91 cm⁻¹ (kinetic energy 35% Cs, 28% O, 25% Co and 11% Si), 0.95 from that at 90 cm⁻¹ (50% Cs, 27% O and 14% Co) and 0.71 from that at 92 cm⁻¹ (37% Cs, 30% O and 25% Co). The lowest vibration that adds 0.1 or more is at 74 cm⁻¹ (83% Cs), and adds 0.39. The polar vibrations' mean frequency, weighted by what each adds and taken over inverse squares, is 107 cm⁻¹.", "The lowest optical vibration's kinetic energy is 81% Cs and 14% O, and the highest one's 64% O and 35% Si.", "For comparison, the crystal was relaxed again and calculated wholly in PBEsol, with a U of 3.32 eV on Co. Its volume there is 2.4% smaller. Its gap on the k-mesh is then 2.97 eV. That gives a mean electronic permittivity of 3.28 and a static one of 8.93, with the lowest vibration at 47 cm⁻¹. That relaxation, and any run in PBEsol with phonons or Berry phases, count in this record's times, but not in its values."]}, "run_times": {"this_property": ["r²SCAN+U finite-difference Γ-point phonons with their ground state (32 atoms, 24 k-points, spin-polarised): 16 min on 16 vCPUs (AMD EPYC).", "r²SCAN+U single point with Berry-phase polarisation, 30 runs (32 atoms, 36 k-points, spin-polarised): 17 to 65 s each on 16 vCPUs, summing to 23 min.", "r²SCAN+U single point with Berry-phase polarisation, 8 runs (32 atoms, 36 k-points, spin-polarised): 4 to 5 s each on one H100 GPU, summing to 38 s.", "r²SCAN+U single point with Berry-phase polarisation, 11 runs (32 atoms, 36 k-points, spin-polarised): 1.9 to 5.2 min each on 4 vCPUs, summing to 37 min.", "HSE06 single point (32 atoms, 6 k-points, spin-polarised): 7.5 min on 16 vCPUs (AMD EPYC).", "HSE06 DFPT permittivity and Born charges with their ground state (32 atoms, 6 k-points, further k-points of its own for the field's response, spin-polarised): 7.1 min on 32 vCPUs (AMD EPYC).", "PBEsol+U single point, 3 runs (32 atoms, spin-polarised): from 17 s (24 k-points) to 32 s (72 k-points) on 16 vCPUs (AMD EPYC), summing to 69 s.", "PBEsol+U search for the lowest filling of the orbitals (32 atoms, 6 k-points, spin-polarised, light settings): 82 s on 4 vCPUs (AMD EPYC).", "PBEsol+U relaxation (32 atoms, 24 k-points, spin-polarised, 6 steps): 38 s on 16 vCPUs (AMD EPYC).", "PBEsol+U single point with band energies, 2 runs (32 atoms, 72 k-points, spin-polarised): 42 s (bands at 27 k-points) and 88 s (bands at 69 k-points) on 16 vCPUs (AMD EPYC).", "PBEsol+U DFPT Γ-point phonons, permittivity and Born charges with their ground state (32 atoms, 24 k-points, further k-points of its own for the field's response, spin-polarised): 12 s on one H100 GPU.", "Together these used 20 vCPU-hours and 50 s of an H100."]}}